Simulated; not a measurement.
{"formula": "KY(TeO3)2", "space_group": "Pnma", "property": "relaxed structure and ground state", "method": {"name": "revPBE", "program": "dft", "in_general": "The crystal is relaxed with density functional theory in a plane-wave PAW code, using revPBE, a GGA functional, with spin. DFT starts from a learned potential's guess (PET-MAD or PET-OMat) where that lies near the starting structure, and from the starting structure too where the guess goes far. A few collinear magnetic orders are tried wherever a moment survives, and the relaxation keeps the starting symmetry unless such an order lowers it. All this is at 0 K, for perfectly ordered crystals, without zero-point energy, spin–orbit coupling, a Hubbard U or long-range dispersion forces."}, "values": {"volume_Å3_per_atom": 20.03, "density_g_per_cm3": 3.97, "formation_energy_eV_per_atom": -1.768, "band_gap_eV": 3.49, "least_direct_gap_eV": 3.49, "magnetic_order": "none"}, "structure": {"cell": {"a": 14.233, "b": 6.097, "c": 9.235}, "sites": [["K", "4c", 0.1178, 0.25, -0.0098], ["Y", "4c", 0.3963, 0.25, 0.801], ["Te", "4c", 0.202, 0.25, 0.5075], ["Te", "4c", 0.432, 0.25, 0.2145], ["O", "4c", 0.3276, 0.25, 0.5754], ["O", "4c", 0.4691, 0.25, 0.019], ["O", "8d", -0.0038, 0.5135, 0.7886], ["O", "8d", 0.2103, 0.0083, 0.3796]], "relaxed_in": "revPBE", "starting_structure": "a measured one from the Crystallography Open Database", "before_relaxation": {"space_group": "Pnma", "cell": {"a": 13.563, "b": 5.991, "c": 8.56}, "sites": [["K", "4c", 0.1296, 0.25, 0.0043], ["Y", "4c", 0.409, 0.25, 0.7878], ["Te", "4c", 0.197, 0.25, 0.5042], ["Te", "4c", 0.4202, 0.25, 0.2213], ["O", "4c", 0.3311, 0.25, 0.5528], ["O", "4c", 0.4783, 0.25, 0.0248], ["O", "8d", 0.0104, 0.5127, 0.8066], ["O", "8d", 0.2007, 0.0116, 0.3676]]}}, "measured": ["Measured at 298 K: a = 13.563 Å, b = 5.991 Å and c = 8.560 Å (Kim et al., Inorganic Chemistry, 2014; COD 4341954). The relaxed volume is 15.2% larger. In the measured cell, the relaxed fractional coordinates put every atom within 0.25 Å of its measured place."], "notes_on_the_results": {"notes": ["Relaxed KY(TeO₃)₂: space group Pnma, 40 atoms in the primitive cell, 20.03 Å³ per atom, 3.97 g/cm³", "Neighbours: K has 8 O at 2.98 to 3.24 Å. Y has 6 O (1 at 2.26 and 5 at 2.30 Å) [YO₆ octahedron, angles 86 to 92°]. Te1 and Te2 have 3 O at 1.88 to 1.89 Å [TeO₃ trigonal pyramid]. O1 and O3 have 1 Te at 1.89 Å, 1 Y at 2.30 Å and 2 K at 2.98 to 3.24 Å. O2 has 1 Te at 1.88 Å and 1 Y at 2.26 Å. O4 has 1 Te at 1.89 Å, 1 Y at 2.30 Å and 1 K at 3.08 Å.", "Formation energy: −1.768 eV per atom, from bcc K (space group Im-3m), hcp Y (space group P6_3/mmc), trigonal Te (space group P3_121) and O₂ molecules.", "Magnetism: no moments survive from a start with parallel spins.", "Band gap (revPBE): 3.49 eV, direct, at Γ."]}, "run_times": {"this_calculation": ["The learned potential PET-MAD, first guess at the structure, which DFT may not use (40 atoms): 13 s on 4 vCPUs (AMD EPYC).", "revPBE single point (40 atoms, 18 k-points, spin-polarised): 43 s on 4 vCPUs (AMD EPYC).", "revPBE single point (40 atoms, 48 k-points): 18 s on 16 vCPUs (Intel Xeon).", "revPBE relaxation, 2 runs (40 atoms): 6 s (12 k-points, 2 steps) and 17 s (18 k-points, 9 steps) on 16 vCPUs (AMD EPYC).", "revPBE single point with band energies (40 atoms, 12 k-points, bands at 80 k-points): 32 s on 16 vCPUs (AMD EPYC).", "revPBE single point with band energies (40 atoms, 12 k-points, bands at 7 k-points): 27 s on 4 vCPUs (AMD EPYC).", "Together these used 25 vCPU-minutes."]}}